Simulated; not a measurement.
{"formula": "Mn2RhI6", "space_group": "C2/m", "property": "band gap", "method": {"name": "HSE06, without phonons or spin–orbit coupling", "program": "dft", "known_error": "In our tests on 44 magnetic insulators of 3d metals, HSE06 missed the measured gap, mostly an edge of absorption, by 0.7 eV on average, and was usually too wide."}, "notes": ["Whether the gap is direct is judged in the zone of the magnetic cell, which is twice as large as the crystal's primitive cell and folds its bands.", "Spin–orbit coupling, which is left out, may narrow this gap.", "In our tests on 207 iodides, it took 0.2 eV off the gap in the median, and up to 0.5.", "HSE06 can hold up moments and open a false gap in a compound that is really a metal, as many with one d electron or a mixed valence are.", "An atomic sphere holds only a third to three quarters of a 4d or 5d ion's spin.", "The remaining notes are on the crystal's structure and ground state.", "The magnetic orders were compared without spin–orbit coupling, which is strong on Rh, and can change which is lowest.", "r²SCAN+U+rVV10 can choose the wrong magnetic order, or give one to a crystal that really has none."], "caution": "The crystal's structure or ground state is in some doubt; see the notes after the results.", "structure": {"cell": {"a": 15.182, "b": 4.141, "c": 9.726, "beta": 106.52}, "sites": [["Mn", "4i", 0.3285, 0, 0.6729], ["Rh", "2a", 0, 0, 0], ["I", "4i", 0.0295, 0, 0.2832], ["I", "4i", 0.3113, 0, 0.3681], ["I", "4i", 0.369, 0, 0.9746]], "relaxed_in": "r²SCAN+U+rVV10 (U = 1.7 eV on Mn)", "starting_structure": "a calculated one from the Alexandria database"}, "values": {"band_gap_eV": 1.08, "gap_type": "direct", "least_direct_gap_eV": 1.08, "band_gap_with_spin_orbit_eV": null, "sizes_of_the_largest_moments_within_atomic_spheres_μB": {"Mn": 4.59, "Rh": 0.7}}, "ground_state": {"method": "r²SCAN+U+rVV10", "program": "dft", "energy_above_hull_meV_per_atom": 62, "band_gap_eV": 0.29, "band_gap_with_spin_orbit_eV": 0.3, "magnetic_order": "antiferromagnetic"}, "notes_on_the_results": {"notes": ["HSE06 with spin–orbit coupling isn't set up here for magnets. The change that the coupling makes in r²SCAN+U+rVV10 would leave a gap of 1.09 eV, but what it does to this partly filled shell there needn't hold in HSE06.", "The remaining notes are on the crystal's structure and ground state.", "The ground state's band edges weren't searched for again with spin–orbit coupling, so its gap with that may be too wide."]}, "run_times": {"this_property": ["HSE06 single point with band energies, 2 runs (18 atoms, 24 k-points, spin-polarised): 2.9 min (bands at 5 k-points) and 4.4 min (bands at 7 k-points) on 32 vCPUs (Intel Xeon)."]}}